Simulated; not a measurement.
{"formula": "CaInGaO4", "space_group": "Cmcm", "property": "electronic permittivity and Born charges", "method": {"name": "HSE06 perturbation theory, with the ions held, on the structure from r²SCAN", "program": "dft", "known_error": "In our tests of HSE06 on 19 crystals without moments, the electronic permittivity was typically 2% from the measured one, and at worst 35% too low."}, "notes": ["The indices and the reflectance, at normal incidence, hold well below the gap and above the vibrations, and the polarisability is by Clausius and Mossotti's relation. A single permittivity is a mean over directions, and the single index and the reflectance follow from the mean electronic permittivity. The principal indices are listed lowest first, and the birefringence is their spread.", "Tensors have x along a and y in the plane of a and b, and a Born tensor is that of the atom at its site's listed position, with a row for each direction of the field. An element's sites are numbered in the structure's order.", "The structure's stability wasn't tested in HSE06.", "The remaining notes are on the crystal's structure and ground state.", "The gap of an oxide of Zn, Cd, In or tetravalent Sn in r²SCAN is often half the real one."], "structure": {"cell": {"a": 6.112, "b": 9.582, "c": 6.583}, "sites": [["Ca", "4a", 0, 0, 0], ["In", "4c", 0, 0.3445, 0.25], ["Ga", "4c", 0, 0.6466, 0.25], ["O", "8f", 0, 0.2428, 0.5227], ["O", "8g", 0.2262, 0.513, 0.25]], "relaxed_in": "r²SCAN", "starting_structure": "a calculated one from the Alexandria database"}, "values": {"electronic_permittivity": 3.44, "refractive_index": 1.86, "principal_refractive_indices": [1.786, 1.868, 1.91], "birefringence": 0.124, "reflectance_below_the_gap": 0.09, "electronic_polarisability_Å3_per_formula_unit": 10.3, "electronic_permittivity_tensor": [[3.19, 0, 0], [0, 3.49, 0], [0, 0, 3.65]], "born_charges_e": [{"site": "Ca", "mean": 2.49, "tensor": [[2.67, 0, 0], [0, 2.57, -0.1], [0, 0.04, 2.22]]}, {"site": "In", "mean": 2.94, "tensor": [[2.57, 0, 0], [0, 3.0, 0], [0, 0, 3.26]]}, {"site": "Ga", "mean": 2.65, "tensor": [[2.2, 0, 0], [0, 2.7, 0], [0, 0, 3.05]]}, {"site": "O1", "mean": -2.02, "tensor": [[-1.35, 0, 0], [0, -2.14, -0.07], [0, -0.15, -2.56]]}, {"site": "O2", "mean": -2.02, "tensor": [[-2.37, 0.01, 0], [0.03, -1.99, 0], [0, 0, -1.7]]}]}, "ground_state": {"method": "r²SCAN", "program": "dft", "energy_above_hull_meV_per_atom": 95, "magnetic_order": "none"}, "run_times": {"this_property": ["HSE06 single point (14 atoms, 3×3×3 k-mesh): 13 s on 16 vCPUs (Intel Xeon).", "HSE06 DFPT permittivity and Born charges with their ground state (14 atoms, 3×3×3 k-mesh, further k-points of its own for the field's response): 57 s on 16 vCPUs (AMD EPYC).", "Together these used 19 vCPU-minutes."]}}